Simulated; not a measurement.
{"formula": "BaAlGe3", "space_group": "Fmm2", "property": "Bader charges", "method": {"name": "r²SCAN, with Bader's analysis of the density", "program": "our DFT code", "known_error": "In our tests on over 100 crystals, our DFT code's and VASP's mean charges of an element differed by 0.01 e in the median, and by about 0.3 e at most, in perchlorates, where our DFT code's match a calculation with all the electrons."}, "notes": ["Sites are numbered by element in the order of the structure's list, and are given only where an element's atoms differ by 0.05 e or more.", "A Bader charge is not an oxidation state: in a salt it's usually smaller, and in an alloy it also counts how the atoms share the space.", "Our own script averages the atoms' charges, and gives any maximum of the density on a bond between two like atoms of a non-metal or metalloid to those atoms.", "Electrons between the atoms, as in an electride, count as an atom's unless the density has a maximum there."], "values": {"mean_charges_e": {"Ba": 1.27, "Al": 1.36, "Ge": -0.88}, "charges_of_unlike_sites_e": {"Ge1": -0.71, "Ge2": -0.96}, "mean_basin_volumes_Å3": {"Ba": 25.9, "Al": 11.7, "Ge": 26.3}}, "structure": {"cell": {"a": 6.849, "b": 6.951, "c": 9.78}, "sites": [["Ba", "4a", 0, 0, 0], ["Al", "4a", 0, 0, 0.362], ["Ge", "4a", 0, 0, 0.6315], ["Ge", "8b", 0.25, 0.25, 0.2486]], "relaxed_in": "r²SCAN", "starting_structure": "a calculated one from the Alexandria database"}, "ground_state": {"method": "r²SCAN", "program": "our DFT code", "energy_above_hull_meV_per_atom": 103, "magnetic_order": "none"}, "run_times": {"this_property": ["Our DFT code, r²SCAN single point with Bader charges (5 atoms, 768 k-points): 20 s on 4 vCPUs (AMD EPYC)."]}}